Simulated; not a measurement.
{"formula": "V2RuRh3", "space_group": "P2/m", "property": "magnetic ground state among collinear orders", "method": {"name": "r²SCAN", "program": "dft", "known_error": "On metals of V to Ni other than oxides and halides in our tests, it told rightly whether a magnet has a net moment or is an antiferromagnet in 82 of 96, made strong magnets' net moments 14% too large on average, and gave moments to 13 of 22 that have no magnetic order. Its competing phases and elements may have used any of our builds. Put on one zero, their energies agreed within 0.13 meV per atom in nine of ten, but about one magnetic run in fifty ended in another state."}, "notes": ["The moments are spins alone, and a site's is that within a sphere whose radius is about 0.4 of its atom's shortest bond.", "Plain r²SCAN's moments in the antiferromagnetic metals that we tested were about right where the measured ones are large, but 1 to 2 μB too high where those are about 2 μB or less. Plain r²SCAN also gives moments, small or large, to many metals that have no magnetic order."], "caution": "Some of these results are doubtful; see the notes after them.", "structure": {"cell": {"a": 4.649, "b": 2.692, "c": 6.616, "beta": 102.56}, "sites": [["V", "2m", 0.223, 0, 0.6682], ["Ru", "1a", 0, 0, 0], ["Rh", "1e", 0.5, 0.5, 0], ["Rh", "2n", 0.2685, 0.5, 0.3387]], "relaxed_in": "r²SCAN", "starting_structure": "a calculated one from the Alexandria database"}, "values": {"magnetic_order": "antiferromagnetic", "kind_of_order_is_decided_in_this_method": true, "net_moment_μB_per_formula_unit": 0.0, "site_moments_μB": {"V": [0.73, -0.73]}, "list_of_orders": [{"order": "the ground state's order (spins opposed in all of the V–V pairs at 2.68 Å, none at 3.74 Å and all at 4.52 Å)", "energy_meV_per_magnetic_atom": -1.9}, {"order": "spins opposed in all of the V–V pairs at 2.68 Å, all at 3.74 Å and all at 4.52 Å (0.6 μB on V)", "energy_meV_per_magnetic_atom": -1.0}, {"order": "spins opposed in all of the V–V pairs at 2.68 Å, none at 3.74 Å and none at 4.52 Å (0.4 μB on V)", "energy_meV_per_magnetic_atom": -0.5}, {"order": "spins opposed in all of the V–V pairs at 2.68 Å, all at 3.74 Å and none at 4.52 Å (0.6 μB on V)", "energy_meV_per_magnetic_atom": -0.2}, {"order": "no moments", "energy_meV_per_magnetic_atom": 0}]}, "ground_state": {"method": "r²SCAN", "program": "dft", "energy_above_hull_meV_per_atom": 68}, "notes_on_the_results": {"notes": ["By their coarse meshes of k-points, the list's energies can be several meV off.", "Spins are opposed in 2/3 of the V–V pairs at 2.69 Å and in none at 3.75 Å. Only some starts reach its moments, and DFT often gives such a metal moments that the real one lacks, so this one's may not be real.", "This is the lowest state found from 19 collinear starts. The list's distances and energies, per V, are from rougher runs with fewer k-points, on the structure relaxed from parallel spins. With the two compared states relaxed and with the full k-points, this state lies 9.2 meV per V below the state without moments."]}}